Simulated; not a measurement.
{"step": "Rh(cod)(Cp)* + O* → Rh(cyclo[CCH2CH2CHCHCH2CH2CH])(Cp)* + OH*", "abbreviations": {"cod": "1,5-cyclooctadiene, C8H12", "Cp": "cyclopentadienyl, C5H5"}, "face": "Rh(100)", "about": "Part of a network of reactions for the thermal atomic layer deposition of Rh on itself. The slab was cut from the crystal at rev-vdW-DF2's lattice (a = 3.811 Å), and is 7.6 Å thick, with its lowest 60% of atoms held. In rev-vdW-DF2 its surface energy is 14% above that of the lowest face that was tried, (111). In rev-vdW-DF2's tests of this slab with Cl, CO and an adatom, a finer k-mesh than the energies' moved an energy of adsorption by up to 0.01 eV (0.6%), a wider cell (where the site was the same) by 0.007 eV (0.4%), and more held layers by 0.02 eV (1.1%), where the percentages are of those energies' mean size.", "method": "Plane-wave PAW DFT in our DFT code. rev-vdW-DF2 made the structures and vibrations, from starts that learned potentials proposed, and r²SCAN+rVV10, optB88-vdW and RPBE are single points on those structures. optB88-vdW is close kin to rev-vdW-DF2, so their agreement shows little, and RPBE has no dispersion, so it binds large fragments too weakly. A star marks what is adsorbed. Each fragment is alone in its cell on a clean face, where a film that grows is crowded and rough. Energies are electronic, with no zero-point energy unless they say so. The slab is Rh125, with its lowest 75 atoms held, in a cell of 1.82 nm² by 27.5 Å, with a dipole correction. Its k-mesh is 2×2 shifted for structures and 3×3 shifted for energies, which are extrapolated from a Gaussian smearing of 0.2 eV. Each energy had a search for lower electronic states. rev-vdW-DF2's also tested for a magnet, and the other methods have spin only where it found one. Wavenumbers are with the slab held still, so by the reduced mass the stretch of a bond to one of its atoms is too low, by up to about half where that atom is much the lighter. Reactants and products are each at their lowest found, and apart, from runs that aren't among those timed here. For a metal complex that any cycle doses, a whole silane, H2, O2, O3 and N2O, that is only among the forms in which it lands from the gas. Atoms count as bonded within 1.22 times the sum of their covalent radii plus 0.1 Å, and hollows of different stacking aren't told apart.", "search": "The learned potential PET-MAD began 18 scans and 40 guesses with the bonds half made, and refined the lowest, which it also tried at 24 other places. Another learned potential climbed from 32 copies of the lowest tops. DFT tried 3 of the lowest paths, and a lower one may exist. Moves between sites and conformers are taken to be faster than the step. One calculator jumped between all these structures, which is the likely cause of any warning on its trajectory's energy.", "known_errors": ["Against 15 barriers of small molecules on Ru, Rh, Ir and NiAl, derived from measurements (three are those of functionals that match molecular beams, one of them RPBE), the mean absolute error was 0.41 eV (46% of the mean size) in rev-vdW-DF2, 0.50 (55%) in r²SCAN+rVV10, 0.35 (39%) in optB88-vdW and 0.16 (18%) in RPBE. On average rev-vdW-DF2 put the 7 from the gas 0.56 eV (77%) too low, the 5 splittings on the surface 0.29 eV (31%) too low and the 3 recombinations 0.28 eV (22%) too high. In rev-vdW-DF2, 29 differences between them of over 0.2 eV (0.87 on average) were 58% off, and 86% had the right sign. So rev-vdW-DF2 missed our pass mark (0.2 eV and 25%, with differences under 50% off and 85% right in sign). RPBE met it. Trends between faces are barely tested. No measured case had a halogen, a precursor or a large ligand, or was on Mo or a silicide.", "In all 26 whole reactions that were checked against tabulated enthalpies (of metal halides, carbonyls and RuO₄), all four methods put the way from the gaseous precursor to the film too far uphill, by a mean 1.6 to 1.9 eV a molecule (47% to 57% of the mean size). Their spread doesn't show this error, and how it's shared among the steps is unknown.", "A random 162 steps were searched again on PET-MAD alone, about three times as hard and from another seed. In rev-vdW-DF2 its top was over 0.1 eV lower (about 14% of a typical barrier) in 24, and that much higher in 11. Only 10 of the lower ones were converged saddles that lead to the products, and those were at most 0.5 eV lower.", "As a test of the program alone, VASP made r²SCAN+rVV10 single points on the same structures for 1099 steps of smaller fragments without spin. Its barriers differed from our DFT code's by a mean 0.004 eV (0.6% of their mean size), and by at most 0.03."], "outcome": "The top is a saddle that was converged on DFT's forces, with a negative curvature along its mode. DFT relaxations from its two sides gave the structures before and after it. Those could stop at 0.05 eV/Å, so either may be a shelf and no true minimum.", "top_above_the_reactants_eV": {"r²SCAN+rVV10": 1.62, "optB88-vdW": 1.38, "RPBE": 1.68}, "reaction_energy_eV": {"rev-vdW-DF2": -2.08, "r²SCAN+rVV10": -2.38, "optB88-vdW": -2.0, "RPBE": -0.85, "range": "1.53 eV, 84% of their mean size (0.38 eV without RPBE)", "signs": "agree"}, "rates": {"about": "By transition-state theory, at kT/h over the highest in free energy of the top and the two sides, with no tunnelling, diffusion or count of equivalent paths. Where two fragments meet, a constant is per site, and is to be multiplied by both coverages. The adsorbate's atoms vibrate harmonically on a rigid slab, with imaginary modes and those under 50 cm⁻¹ raised to that, which understates the entropy of what is loosely bound.", "°C": [200, 300, 400], "forward": {"rev-vdW-DF2_zero_point_change_to_the_top_eV": -0.13, "rev-vdW-DF2_prefactor_over_the_top_at_300_°C_per_s": "3.8e+12", "log10_rate_constant_per_s": {"rev-vdW-DF2": [-2.1, 0.5, 2.3], "r²SCAN+rVV10": [-3.4, -0.6, 1.4], "optB88-vdW": [-0.8, 3.2], "RPBE": [-4.0, -1.1, 1.0], "range_without_RPBE": [2.6, 2.1, 1.8]}}, "backward": {"rev-vdW-DF2_zero_point_change_to_the_top_eV": -0.04, "rev-vdW-DF2_prefactor_over_the_top_at_300_°C_per_s": "7.5e+13", "log10_rate_constant_per_s": {"rev-vdW-DF2": [-23.9, -17.3, -12.6], "r²SCAN+rVV10": [-28.3, -20.9, -15.7], "optB88-vdW": [-21.7, -15.5, -11.1], "RPBE": [-12.6, -8.0, -4.7], "range": [15.7, 12.9, 11.0], "range_without_RPBE": [6.6, 5.4, 4.6]}}}, "in_rev-vdW-DF2": {"apart": {"Rh(cod)(Cp)*": "C to 1 Rh (×4); C to 2 Rh", "O*": "O to 4 Rh", "Rh(cyclo[CCH2CH2CHCHCH2CH2CH])(Cp)*": "Rh to 4 Rh; C to 1 Rh (×7); H to 1 Rh", "OH*": "O to 2 Rh"}, "along_the_path": {"before": {"eV_against_the_top_on_the_structures_mesh": -0.69, "parting_C12–H13_Å": 1.12, "forming_H13–O32_Å": 2.84, "bonded": "C to 1 Rh; O to 2 Rh"}, "top": {"eV_against_the_top_on_the_structures_mesh": 0.0, "parting_C12–H13_Å": 1.38, "forming_H13–O32_Å": 1.27, "bonded": "C to 1 Rh; O to 2 Rh"}, "after": {"eV_against_the_top_on_the_structures_mesh": -0.72, "parting_C12–H13_Å": 2.9, "forming_H13–O32_Å": 0.98, "bonded": "H to 1 Rh (×2); C to 1 Rh (×2); O to 2 Rh"}}, "at_the_top": {"bonds_to_the_slab_Å": {"C12–Rh(s)": [2.17], "O32–Rh(s)": [1.98, 2.0]}, "own_bonds_Å": {"Rh1–C2": 2.12, "Rh1–C4": 2.14, "C2–C4": 1.42, "C4–C6": 1.52, "C6–C9": 1.55, "Rh1–C12": 2.23, "C9–C12": 1.52, "C12–H13": 1.38, "Rh1–C14": 2.14, "C12–C14": 1.44, "C14–C16": 1.52, "C2–C19": 1.51, "C16–C19": 1.54, "Rh1–C22": 2.17, "Rh1–C24": 2.23, "C22–C24": 1.45, "Rh1–C26": 2.31, "C24–C26": 1.42, "Rh1–C28": 2.34, "C26–C28": 1.43, "Rh1–C30": 2.29, "C22–C30": 1.43, "C28–C30": 1.42}, "bader_charge_e": -0.42, "bader_charges_e": {"Rh1": 0.54, "C2": -0.07, "C4": -0.08, "C6": 0.05, "C9": 0.02, "C12": -0.35, "C14": -0.14, "C16": 0.04, "C19": 0.06, "C22": -0.1, "C24": -0.08, "C26": -0.09, "C28": -0.07, "C30": -0.08, "O32": -0.86}, "work_function_eV": {"clean": 5.37, "with_it": 4.29}, "d_band_centre_of_the_bonded_atoms_when_clean_eV": -1.69, "largest_move_of_a_slab_atom_Å": 0.12, "wavenumbers_cm-1": "1438i 34 37 43 48 70 80 107 116 148 161 180 230 255 271 282 308 328 351 360 376 399 456 479 494 527 557 573 574 678 693 768 770 778 800 806 810 810 821 837 849 860 883 889 892 936 953 966 978 982 992 1002 1033 1039 1048 1070 1107 1138 1144 1170 1178 1200 1220 1240 1251 1266 1277 1298 1313 1330 1335 1341 1353 1384 1393 1416 1418 1423 1440 1449 2628 2756 2822 2889 2900 2926 2934 2966 2986 3015 3033 3060 3120 3126 3150 3158", "structure_Å": "Rh1 0.00 0.00 3.97; C2 0.18 -1.68 5.26; H3 0.60 -1.34 6.21; C4 -1.20 -1.40 5.06; H5 -1.71 -0.85 5.86; C6 -2.10 -2.28 4.21; H7 -3.13 -2.20 4.57; H8 -1.80 -3.33 4.34; C9 -2.08 -1.93 2.70; H10 -3.00 -1.36 2.45; H11 -2.13 -2.87 2.11; C12 -0.89 -1.10 2.25; H13 -1.35 0.17 1.92; C14 0.46 -1.52 2.54; H15 1.32 -1.02 2.02; C16 0.75 -2.90 3.11; H17 1.65 -3.32 2.62; H18 -0.08 -3.59 2.86; C19 0.96 -2.81 4.63; H20 0.71 -3.77 5.12; H21 2.03 -2.63 4.83; C22 0.49 1.37 5.58; H23 0.34 1.08 6.62; C24 1.69 1.19 4.82; H25 2.61 0.72 5.16; C26 1.46 1.73 3.53; H27 2.16 1.74 2.69; C28 0.14 2.29 3.51; H29 -0.33 2.77 2.66; C30 -0.46 2.10 4.78; H31 -1.45 2.41 5.08; O32 -1.82 1.26 1.49; Rh(s) -0.54 -1.26 0.12; Rh(s) -3.23 1.43 0.11; Rh(s) -0.45 1.47 0.05"}}, "notes": ["Rh(cod)(Cp)* is taken as it lands from the gas, with no full bond from its Rh to the slab. A form with one may be much lower, and may be the one in which it lands on another face.", "Whatever has over nine atoms other than H is in a wider cell than the rest. Each energy is taken against its own cell's clean slab."], "doubts": ["Some of these results are doubtful; see the notes after them."], "notes_on_the_results": {"doubts": ["Rh(cyclo[CCH2CH2CHCHCH2CH2CH])(Cp)* has a ring that lies on the slab, and holds its Rh by only one carbon, so it's well on the way to splitting."]}, "run_times": ["a search for a fragment's poses with the learned potential PET-MAD (156 atoms): 2,037 s on 16 vCPUs (AMD EPYC).", "a search for a step's saddles with the learned potential PET-MAD (157 atoms): 4,515 s on 16 vCPUs (Intel Xeon).", "rev-vdW-DF2 search for a saddle and its ends in our DFT code, with the learned potential PET-MAD choosing the steps, 2 runs (157 atoms): 3,810 to 3,873 s each on 16 vCPUs (Intel Xeon).", "rev-vdW-DF2 relaxation of a slab in our DFT code (125 atoms): 209 s on 16 vCPUs (Intel Xeon).", "a run of our DFT code that needed more memory, 2 runs (125 to 157 atoms): 228 to 1,071 s each on 16 vCPUs (AMD EPYC, Intel Xeon).", "rev-vdW-DF2 single point on a slab in our DFT code, with a search for lower electronic states, 2 runs (125 to 157 atoms): 604 to 957 s each on 32 vCPUs (Intel Xeon).", "r²SCAN+rVV10 single point on a slab in our DFT code, with a search for lower electronic states, 2 runs (125 to 157 atoms): 551 to 724 s each on 16 vCPUs (Intel Xeon).", "optB88-vdW single point on a slab in our DFT code, with a search for lower electronic states, 2 runs (125 to 157 atoms): 224 to 231 s each on 16 vCPUs (AMD EPYC).", "RPBE single point on a slab in our DFT code, with a search for lower electronic states, 2 runs (125 to 157 atoms): 101 to 220 s each on 16 vCPUs (AMD EPYC, Intel Xeon).", "rev-vdW-DF2 single point on a slab in our DFT code, with a search for lower electronic states (125 atoms): 273 s on 16 vCPUs (Intel Xeon).", "searches for saddles and their ends with a learned potential, and not DFT (157 atoms): 24 s on one shared H100.", "rev-vdW-DF2 force constants of an adsorbate by finite differences in our DFT code, 6 runs (157 atoms): 1,353 to 2,583 s each on 16 vCPUs (AMD EPYC, Intel Xeon)."]}